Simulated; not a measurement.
{"formula": "Ti2NbC2", "space_group": "C2/c", "property": "electric field gradients and quadrupole couplings", "method": {"name": "r²SCAN", "program": "dft", "known_error": "In our tests on 74 crystals, 83 quadrupole couplings of various elements lay typically 10% from the measured ones, and within 25% four times in five, though small ones can be far off."}, "notes": ["The gradients are for atoms at rest. Vzz is the tensor's principal value of largest size. A coupling is the size of eQVzz/h, for the isotope's tabulated quadrupole moment Q (Stone, IAEA, INDC(NDS)-0833, 2021). A site's number counts its element's sites in the structure's order."], "caution": "Some of these results are doubtful; see the notes after them.", "structure": {"cell": {"a": 5.342, "b": 9.266, "c": 5.353, "beta": 108.85}, "sites": [["Ti", "4e", 0, 0.0681, 0.25], ["Ti", "4e", 0, 0.7514, 0.25], ["Nb", "4e", 0, 0.4311, 0.25], ["C", "8f", 0.2462, 0.0863, 0.0016]], "relaxed_in": "r²SCAN", "starting_structure": "a calculated one from the Alexandria database"}, "values": {"sites": {"Ti1": {"Vzz_1e21_V_per_m2": -3.57, "asymmetry": 0.56, "isotope": "49Ti", "quadrupole_coupling_size_MHz": 21.3, "highest_NQR_line_MHz": 4.42}, "Ti2": {"Vzz_1e21_V_per_m2": 8.17, "asymmetry": 0.03, "isotope": "49Ti", "quadrupole_coupling_size_MHz": 48.8, "highest_NQR_line_MHz": 10.5}, "Nb": {"Vzz_1e21_V_per_m2": -8.98, "asymmetry": 0.5, "Vzz_axis": "towards a neighbouring C", "isotope": "93Nb", "quadrupole_coupling_size_MHz": 69.5, "highest_NQR_line_MHz": 11.4}, "C": {"Vzz_1e21_V_per_m2": 0.28, "asymmetry": 0.87}}}, "ground_state": {"method": "r²SCAN", "program": "dft", "energy_above_hull_meV_per_atom": 62, "magnetic_order": "none"}, "notes_on_the_results": {"notes": ["By Löwdin's projections, Nb's d orbitals hold 4.07 electrons, and dxy + dx²−y² − (dxz + dyz)/2 − dz² is +0.02, with z along the axis of Vzz. These counts move charge from anions to cations, so they compare only between sites with like neighbours, and to about 0.03 electron. A positive imbalance makes Vzz more positive, but uneven p orbitals, which aren't counted, often outweigh it.", "At Ti1, Ti2 and C, a coarser mesh of k-points may change the gradient by up to a quarter, or by 0.04 × 10²¹ V/m² where it is small.", "Where the asymmetry is near 1, Vzz's sign and axis say little."]}, "run_times": {"this_property": ["r²SCAN single point with electric field gradients, 2 runs (10 atoms): 17 s (1,470 k-points) and 34 s (15×15×15 k-mesh) on 16 vCPUs (AMD EPYC).", "r²SCAN single point (10 atoms, 9×9×9 k-mesh): 14 s on 16 vCPUs (AMD EPYC).", "Together these used 17 vCPU-minutes."]}}